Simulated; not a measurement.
{"formula": "CuMg2TeO6", "space_group": "P1", "property": "magnetic ground state among collinear orders", "method": {"name": "r²SCAN+U (U = 3 eV on Cu)", "program": "dft", "known_error": "It can choose the wrong order, or give one to a crystal that really has none, and on three antiferromagnets of divalent Cu in our tests, r²SCAN with a U made the strongest coupling 1.3 to 1.9 times the measured one. Its competing phases and elements may have used one too. Put on one zero, their energies agreed within 0.13 meV per atom in nine of ten, but about one magnetic run in fifty ended in another state."}, "notes": ["The moments are spins alone, and a site's is that within a sphere whose radius is about 0.4 of its atom's shortest bond.", "A label such as O1 counts that element's sites, in the structure's order.", "The values with spin–orbit coupling rest on a further run, with no atom moved and the spins started along c. All the others leave it out.", "In our tests on ten oxides and oxychlorides of divalent Cu, the gap in r²SCAN with a U missed measured ones by 0.4 eV on average, and was from 1.0 too narrow to 0.4 too wide."], "caution": "Some of these results are doubtful; see the notes after them.", "structure": {"cell": {"a": 5.024, "b": 5.205, "c": 5.353, "alpha": 63.52, "beta": 89.66, "gamma": 61.92}, "sites": [["Cu", "1a", 0, 0, 0], ["Mg", "1a", 0.2122, 0.5708, 0.6228], ["Mg", "1a", 0.739, 0.542, 0.1507], ["Te", "1a", 0.5165, 0.9723, 0.5336], ["O", "1a", 0.1422, 0.076, 0.3121], ["O", "1a", 0.2946, 0.0961, 0.7992], ["O", "1a", 0.4428, 0.4132, 0.3409], ["O", "1a", 0.5922, 0.5289, 0.7908], ["O", "1a", 0.7911, 0.8066, 0.3151], ["O", "1a", 0.8995, 0.7975, 0.8101]], "relaxed_in": "r²SCAN+U (U = 3 eV on Cu)", "starting_structure": "a calculated one from the Alexandria database"}, "values": {"magnetic_order": "antiferromagnetic", "kind_of_order_is_decided_in_this_method": true, "net_moment_μB_per_formula_unit": 0.0, "site_moments_μB": {"Cu": [0.73, -0.73], "O1": [0.04, -0.04], "O2": [0.06, -0.06], "O5": [0.04, -0.04], "O6": [0.07, -0.07]}, "with_spin_orbit": {"sizes_of_spin_moments_μB": {"Cu": 0.72}}, "without_it_on_the_same_k_points": {"sizes_of_spin_moments_μB": {"Cu": 0.73}}, "list_of_orders": [{"order": "the ground state's order (spins opposed in none of the Cu–Cu pairs at 5.02 Å, all at 5.20 Å and all at 5.35 Å)", "energy_meV_per_magnetic_atom": -0.5}, {"order": "spins opposed in none of the Cu–Cu pairs at 5.02 Å, none at 5.20 Å and all at 5.35 Å", "energy_meV_per_magnetic_atom": 0.0}, {"order": "parallel spins", "energy_meV_per_magnetic_atom": 0}, {"order": "spins opposed in all of the Cu–Cu pairs at 5.02 Å, none at 5.20 Å and all at 5.35 Å", "energy_meV_per_magnetic_atom": 0.2}]}, "ground_state": {"method": "r²SCAN+U", "program": "dft", "energy_above_hull_meV_per_atom": 39}, "notes_on_the_results": {"notes": ["By their coarse meshes of k-points, the list's energies can be several meV off.", "The lowest orders that were compared lie within 1 meV per magnetic atom of each other, so in this method the crystal would order only below about 10 K, if at all, unless other pairs of spins couple more strongly.", "Spins are parallel out to 5.02 Å, and opposed in all of the Cu–Cu pairs at 5.20 Å and in all at 5.26 Å. The spins form alternating (011) layers, 4.2 Å apart.", "This is the lowest state found from nine collinear starts. The list's distances and energies, per Cu, are from rougher runs with fewer k-points, on the structure relaxed from parallel spins. With the full k-points, and relaxed only where that promised a gain, this state lies 0.5 meV per Cu below parallel spins. Relaxing this order promised next to no gain, so its structure is the one to which the parallel start relaxed. The list leaves out further states, from +0.3 up.", "The electrons with a U may settle in several states, and this is the lowest that a search found in this cell."]}}